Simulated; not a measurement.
{"formula": "LiYbP4O12", "space_group": "C2/c", "property": "refractive index and optical absorption", "method": {"name": "r²SCAN by independent particles, moved to HSE06's gap, without excitons, local fields, phonons or spin–orbit coupling", "program": "dft", "known_error": "We have no test on compounds of ytterbium, and in our tests on 54 other crystals with direct gaps over 1.2 eV, it missed the refractive index measured below the gap by 3% on average."}, "notes": ["Spin–orbit coupling, which is left out, splits a partly filled f shell, and may change the gap and this spectrum markedly.", "The onsets share the error of HSE06's gap. We have no test on such magnets, and in our tests on 44 magnetic insulators of 3d metals HSE06 missed the measured gap by 0.7 eV on average.", "Coordinates of k are in the reciprocal axes of the conventional cell.", "The remaining notes are on the crystal's structure and ground state.", "r²SCAN binds trivalent Yb too weakly, by about 0.6 eV for each Yb atom beyond its usual error, and divalent YbCl₂ by 0.4, in our tests against measurement. It also puts Yb's filled 4f levels too high, which narrows the gap of a compound of divalent Yb or closes it.", "Beside the open 4f shell of trivalent Ce, Eu or Yb, the gap in r²SCAN usually opens at the 4f levels, and was 4 to 8 times too narrow in our tests on five oxides.", "With spin–orbit coupling a gap in r²SCAN is usually too narrow, so it needn't be nearer the real one than the gap without.", "r²SCAN can choose the wrong magnetic order, or give one to a crystal that really has none."], "caution": "Some of these results are doubtful; see the notes after them.", "values": {"refractive_index_at_long_wavelengths": 1.55, "electronic_permittivity": 2.39, "refractive_index_at_589_nm": 1.56, "refractive_index_at_589_nm_by_polarisation": {"along b": 1.54, "nearly perpendicular to the bc plane": 1.55, "at 9° from c": 1.57}, "birefringence_at_long_wavelengths": 0.028, "birefringence_at_589_nm": 0.029, "abbe_number": 100, "onset_of_direct_absorption_at_1_per_μm_eV": 4.99, "onset_above_band_gap_eV": 0.04, "onset_of_direct_absorption_at_10_per_μm_eV": 11.65, "direct_absorption_at_589_nm_per_μm": 0, "efficiency_of_an_ideal_solar_cell_0.5_μm_thick_by_direct_absorption_percent": 0.0}, "structure": {"cell": {"a": 16.169, "b": 7.014, "c": 9.499, "beta": 125.98}, "sites": [["Li", "4e", 0, 0.2067, 0.25], ["Yb", "4e", 0, 0.702, 0.25], ["P", "8f", 0.1365, 0.0528, 0.1573], ["P", "8f", 0.1454, 0.3496, 0.5969], ["O", "8f", 0.0642, 0.0039, 0.2018], ["O", "8f", 0.0693, 0.4178, 0.4156], ["O", "8f", 0.1122, 0.2172, 0.0398], ["O", "8f", 0.1269, 0.3807, 0.7311], ["O", "8f", 0.1557, 0.1254, 0.5765], ["O", "8f", 0.2451, 0.0783, 0.3406]], "relaxed_in": "r²SCAN", "starting_structure": "a measured one from the Crystallography Open Database"}, "ground_state": {"method": "r²SCAN", "program": "dft", "energy_above_hull_meV_per_atom": 0, "magnetic_order": "ferromagnetic", "kind_of_order_is_decided_in_this_method": false}, "notes_on_the_results": {"notes": ["The shift to HSE06's gap, of 3.87 eV, is probably set by d or f levels. It would then be false for the other transitions, and this spectrum far from the real one.", "Every transition is moved up by 3.87 eV, which makes the least direct gap 4.96 eV, as in HSE06. That is also its band gap.", "The transition across r²SCAN's least direct gap, at a point near k = (0, 0.37, 0), is forbidden or nearly so: its Kane energy 2|p|²/m is under 0.01 eV. No transition at that point up to 3.0 eV higher has a mean Kane energy of 1 eV.", "Some polarisation reaches 1 per μm at 4.97 eV, but from 5.05 to 5.20 eV none does, and only at 5.38 eV do they all. The first polarisation lies along b and the last along b, 0° apart. In between, the strongest absorption falls back to 0.27 per μm, at 5.18 eV.", "Up to 12 eV, the mean ε₂, smoothed, has a peak of 0.18 at 5.4 eV.", "The shift exceeds the gap that it corrects, so the strength of the absorption near the edge is uncertain. Where that absorption is strong, the index is uncertain too, even at long wavelengths. In a magnet one shift for all transitions is crude, and those within an ion's own shell, which colour many such crystals, are missing. r²SCAN misplaces the f levels of Yb, so the transitions from or to them are unreliable.", "A weaker band lies below the main absorption, and the onset at 1 per μm may be either's.", "The remaining notes are on the crystal's structure and ground state.", "One compound that might be among its lowest competing phases, YbP₃O₉ (space group R-3, with 104 atoms in its primitive cell), went uncalculated, so the energy above the hull may be too low.", "The magnetic order is undecided, since the lowest states are too close to rank with confidence."]}, "run_times": {"this_property": ["HSE06 single point with band energies (36 atoms, 3×3×3 k-mesh, bands at 7 k-points, spin-polarised): 22 min on 16 vCPUs (AMD EPYC).", "r²SCAN single point with independent-particle optics, 2 runs (36 atoms, 96 k-points, spin-polarised): 2.2 min (1 k-point for the optics, 55 empty bands) and 22 min (108 empty bands) on 16 vCPUs (AMD EPYC).", "Together these used 12 vCPU-hours."]}}